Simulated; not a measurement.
{"formula": "SiAs", "space_group": "C2/m", "property": "electronic permittivity and Born charges", "method": {"name": "HSE06 perturbation theory, with the ions held, on the structure from r²SCAN+rVV10", "program": "dft", "known_error": "In our tests of HSE06 on 19 crystals without moments, the electronic permittivity was typically 2% from the measured one, and at worst 35% too low."}, "notes": ["The structure's stability wasn't tested in HSE06.", "The remaining notes are on the crystal's structure and ground state.", "The gap in r²SCAN+rVV10 is typically 20 to 30% too narrow, by our tests."], "caution": "Some of these results are doubtful; see the notes after them.", "structure": {"cell": {"a": 16.239, "b": 3.67, "c": 9.635, "beta": 107.09}, "sites": [["Si", "4i", 0.0665, 0, 0.0901], ["Si", "4i", 0.2629, 0, 0.7063], ["Si", "4i", 0.368, 0, 0.5854], ["As", "4i", 0.0384, 0, 0.3218], ["As", "4i", 0.3342, 0, 0.3284], ["As", "4i", 0.3496, 0, 0.9523]], "relaxed_in": "r²SCAN+rVV10", "starting_structure": "a calculated one from the Open Quantum Materials Database"}, "values": {"electronic_permittivity": null, "refractive_index": null, "principal_refractive_indices": null, "birefringence": null, "reflectance_below_the_gap": null, "electronic_polarisability_Å3_per_formula_unit": null, "electronic_permittivity_tensor": null, "born_charges_e": null}, "ground_state": {"method": "r²SCAN+rVV10", "program": "dft", "energy_above_hull_meV_per_atom": 0, "magnetic_order": "none"}, "notes_on_the_results": {"notes": ["The numbers that follow are only as calculated, and are too unsure to count as results. The response to a field didn't converge with the k-points of our usual mesh, and a run on a finer one gave no result.", "Electronic permittivity ε∞, with the ions held: 10.04 along b, and from 7.19 to 9.41 in the plane of a and c, with a mean of 8.88. Well below the gap and above the vibrations, the mean gives a refractive index of 2.980, and the birefringence is 0.488. Light that passes straight through the layers has indices of 3.067 and 3.169, which differ by 0.102.", "Born charges in e, as means over directions: Si1 +0.94 (principal values +0.11, +1.28 and +1.42), Si2 +0.94 (principal values +0.05, +1.26 and +1.52), Si3 +0.92 (principal values −0.05, +1.35 and +1.46), As1 −1.00 (principal values −1.57, −1.24 and −0.20), As2 −0.77 (principal values −1.38, −1.20 and +0.27), As3 −1.02 (principal values −1.52, −1.30 and −0.24).", "Where the gap without exact exchange is narrow or closed, as it is here, HSE06's electronic permittivity can be far off."]}, "run_times": {"this_property": ["HSE06 single point (12 atoms, 36 k-points): 44 s on 16 vCPUs (AMD EPYC).", "HSE06 DFPT permittivity and Born charges with their ground state (12 atoms, 36 k-points): 6.7 min on 32 vCPUs (AMD EPYC).", "r²SCAN DFPT permittivity and Born charges with their ground state, 2 runs (12 atoms): 41 s (36 k-points) and 9.1 min (96 k-points, 1,200-point k-mesh for the field's response in a reduced basis) on 16 vCPUs (AMD EPYC).", "HSE06 DFPT permittivity and Born charges with their ground state, unfinished (12 atoms, 144 k-points): 10 h on 32 vCPUs (AMD EPYC).", "Together these used 326 vCPU-hours."]}}